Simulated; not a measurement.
{"formula": "Ag2GeTe2S", "space_group": "Cmc2_1", "property": "point defect", "of": {"defect": "F on S's site"}, "method": {"name": "HSE06 supercell at one k-point, with the atoms held where r²SCAN+rVV10 left them after a search in PBEsol, and corrected for its size", "program": "VASP 6.6.1, with our DFT code for the band gap and the permittivities, and pydefect 0.10.1 for the correction"}, "notes": ["Charges from +1 to −1 were calculated, in a supercell of 48 atoms whose images lie 10.0 Å apart. There, at one mean-value k-point, away from Γ, VASP relaxed eleven defect structures with PBEsol, and then, with r²SCAN+rVV10, the best at each charge that the defect held. A relaxation stops, often at its first step in the second functional, once it is predicted to gain under 4 meV more in the first or 8 meV in the second, and that gain is counted. One that runs out of steps may have up to 50 meV left. The size correction (after Kumagai and Oba) uses a static permittivity of 12.4 to 16.2 by axis, from our DFT code's perturbation theory with r²SCAN. That functional gives this crystal a direct gap of only 0.48 eV, so the permittivity is a rough one, from a coarse k-mesh that avoids the points of high symmetry.", "Only the nearest neighbours are listed, so longer bonds may be left out.", "The remaining notes are on the crystal's structure and ground state.", "r²SCAN+rVV10 puts Cu's and Ag's filled d levels too high, so such a compound's gap is typically 0.6 to 1.1 eV too narrow, and can close."], "caution": "Some of these results are doubtful; see the notes after them.", "structure": {"cell": {"a": 13.102, "b": 7.352, "c": 6.824}, "sites": [["Ag", "8b", 0.1386, 0.1679, 0], ["Ge", "4a", 0, 0.355, 0.4977], ["Te", "8b", 0.1633, 0.1932, 0.3988], ["S", "4a", 0, 0.3616, 0.8517]], "relaxed_in": "r²SCAN+rVV10", "starting_structure": "a calculated one from the Alexandria database"}, "values": {"host_band_gap_eV": 0.68, "stable_charges": null, "transition_levels": [{"charges": "0/-1", "above_valence_band_eV": null, "below_conduction_band_eV": null}]}, "ground_state": {"method": "r²SCAN+rVV10", "program": "our DFT code", "energy_above_hull_meV_per_atom": 59, "magnetic_order": "none"}, "notes_on_the_results": {"notes": ["VASP then ran HSE06 on two of the defect's structures and on the perfect cell, with the atoms held. Those are the states that were stable in r²SCAN or might become so, and the hybrid hasn't tested any other charge. The valence-band top is the perfect cell's highest level, moved by r²SCAN's step from its k-point to the true top, and the gap of 0.7 eV is HSE06's by our DFT code. These values leave out spin–orbit coupling, which narrows the ground state's gap by 0.03 eV.", "As the Fermi level rises through the gap, the defect's charge seems to go from 0 to −1. (0/−1) isn't settled, and came out shallow: no deeper state of its hole was found, and a hydrogen-like model with a calculated band mass of 0.75 free-electron masses binds it by roughly 0.052 eV. No positive state was found to be stable in the gap.", "Counting from the valence-band top, the study from r²SCAN+rVV10's energies, in the same gap, has (0/−1) shallow, about 0.052 eV from the valence-band top by a hydrogen-like model. Not all of that study's levels are settled.", "At a charge of −1, it has 1 Ge at 1.81 Å, where S had 2 Ge at 2.31 to 2.42 Å and 2 Ag at 2.52 Å (of which 2 Ag are now 2.82 to 3.02 Å away and 1 Ge is now 2.64 Å away), and lies 1.1 Å off the site, and one Ge atom has moved 0.8 Å towards the defect's site.", "The study in r²SCAN has this doubt. By a count of its electrons it could be a donor, but no run at a positive charge gave a state that is counted. r²SCAN's valence band lies above HSE06's, and may cover a donor level. So any level near that band may be wrong, and a positive charge may be stable."], "on_the_method": {"known_error": "Twenty donors' levels were 0.13 eV from measured ones on average, but the eight deeper than 0.1 eV were 0.3 off and the worst 1.2."}}, "run_times": {"this_property": ["Our DFT code, r²SCAN single point, 2 runs (12 atoms): 17 s (36 k-points) and 28 s (120 k-points) on 4 vCPUs (AMD EPYC).", "Our DFT code, r²SCAN single point with band energies, 2 runs (12 atoms, 72 k-points): 29 s (bands at 22 k-points) and 3.0 min (bands at 86 k-points) on 4 vCPUs (AMD EPYC).", "Our DFT code, HSE06 single point with band energies, 2 runs (12 atoms, 48 k-points): 3.8 min (bands at 4 k-points) and 3.8 min (bands at 5 k-points) on 16 vCPUs (AMD EPYC).", "Our DFT code, HSE06 single point (12 atoms, 48 k-points): 2.4 min on 16 vCPUs (AMD EPYC).", "Our DFT code, r²SCAN single point with band energies (12 atoms, 64 k-points, bands at 4 k-points): 19 s on 4 vCPUs (AMD EPYC).", "Our DFT code, r²SCAN DFPT permittivity and Born charges with their ground state (12 atoms, 36 k-points): 4.6 min on 16 vCPUs (AMD EPYC).", "Our DFT code, r²SCAN DFPT Γ-point phonons with their ground state (12 atoms, 36 k-points): 36 min on 16 vCPUs (AMD EPYC).", "pydefect, finite-size charge corrections, 11 runs: 1 to 2 s each on 4 vCPUs (Intel Xeon), summing to 21 s.", "Its runs, timed or not, include those on the perfect crystal, and the semilocal search for the defect's structures."]}}